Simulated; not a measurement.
{"formula": "Nb2Ir2GaSb", "space_group": "I-42d", "property": "point defect", "of": {"defect": "Se on Sb's site"}, "method": {"name": "HSE06 supercell at one k-point, with the atoms held where r²SCAN left them after a search in PBEsol, and corrected for its size", "program": "VASP 6.6.1, with our DFT code for the band gap and the permittivities, and pydefect 0.10.1 for the correction"}, "notes": ["Only the nearest neighbours are listed, so longer bonds may be left out.", "A shallow level's depth isn't the hybrid's own, since the model takes its mass and permittivity from the study in r²SCAN.", "The remaining notes are on the crystal's structure and ground state.", "In an intermetallic compound, boride, carbide or silicide of a transition metal, the gap in r²SCAN can be too wide as well as too narrow."], "caution": "Some of these results are doubtful; see the notes after them.", "structure": {"cell": {"a": 6.107, "c": 12.198}, "sites": [["Nb", "8c", 0, 0, 0.2445], ["Ir", "8d", 0.2458, 0.25, 0.125], ["Ga", "4a", 0, 0, 0], ["Sb", "4b", 0, 0, 0.5]], "relaxed_in": "r²SCAN", "starting_structure": "a calculated one from the Open Quantum Materials Database"}, "values": {"host_band_gap_eV": 0.97, "stable_charges": [1, 0], "further_charges_may_be_stable": true, "transition_levels": [{"charges": "+1/0", "above_valence_band_eV": 0.97, "below_conduction_band_eV": 0.0, "kind": "shallow donor"}]}, "ground_state": {"method": "r²SCAN", "program": "our DFT code", "energy_above_hull_meV_per_atom": 0, "magnetic_order": "none"}, "notes_on_the_results": {"notes": ["Charges from +1 to −1 were calculated, in a supercell of 60 atoms whose images lie 11.4 Å apart. There, at one mean-value k-point, away from Γ, VASP relaxed ten defect structures with PBEsol, and then, with r²SCAN, the best at each charge that the defect held. A relaxation stops, often at its first step in the second functional, once it is predicted to gain under 4 meV more in the first or 8 meV in the second, and that gain is counted. One that runs out of steps may have up to 50 meV left. The size correction (after Kumagai and Oba) uses a static permittivity of 28, from our DFT code's perturbation theory with r²SCAN. That functional gives this crystal a direct gap of only 0.55 eV, so the permittivity is a rough one, from a coarse k-mesh that avoids the points of high symmetry.", "VASP then ran HSE06 on two of the defect's structures and on the perfect cell, with the atoms held. Those are the states that were stable in r²SCAN or might become so, and the hybrid hasn't tested any other charge. The valence-band top is the perfect cell's highest level, moved by r²SCAN's step from its k-point to the true top, and the gap of 1.0 eV is HSE06's by our DFT code. These values leave out spin–orbit coupling, which narrows the ground state's gap by 0.02 eV.", "As the Fermi level rises through the gap, the defect's charge goes from +1 to 0. (+1/0) is shallow: no deeper state of its electron was found, and a hydrogen-like model with a calculated band mass of 0.29 free-electron masses binds it by under 0.01 eV. No negative state was found to be stable in the gap.", "Counting from the valence-band top, the study from r²SCAN's energies, in the same gap, has (+1/0) shallow, under 0.01 eV from the conduction-band bottom by a hydrogen-like model.", "At a charge of +1, it has 4 Ir at 2.61 Å and 6 Nb at 3.05 to 3.11 Å, where Sb had 4 Ir at 2.66 Å and 6 Nb at 3.05 to 3.12 Å.", "In HSE06 some of the charge is in a band at a charge of 0, so that state is left out.", "This method can miss carriers that trap themselves on low-spin Co in its oxides, so it may miss one on Ir here, and a shallow level may in truth be deep. At a charge of −1 the extra electrons spread widely from each of the search's usual starting structures that settled in PBEsol, whose conduction band lies too low. So four distorted starting structures were relaxed again at a k-point where that band lies 0.35 eV higher. None gave a settled structure with those electrons localised in the gap. A DX centre isn't ruled out.", "These further numbers aren't settled. A state at a charge of 0 isn't counted, since some of the charge is in a band. If it is counted, then by HSE06's own states, at +1 and 0, (+1/0) lies 0.11 eV inside the conduction band. The energy of so spread an electron depends on the cell. At its one k-point, the perfect crystal's lowest empty level lies 0.31 eV above the conduction-band bottom, and the electron gains up to 0.12 eV by exchange with itself."], "on_the_method": {"known_error": "Twenty donors' levels were 0.13 eV from measured ones on average, but the eight deeper than 0.1 eV were 0.3 off and the worst 1.2."}}, "run_times": {"this_property": ["Our DFT code, r²SCAN single point (12 atoms, 36 k-points): 15 s on 4 vCPUs (Intel Xeon).", "Our DFT code, HSE06 single point with band energies (12 atoms, 75 k-points, bands at 4 k-points): 89 s on 16 vCPUs (AMD EPYC).", "Our DFT code, r²SCAN single point with band energies (12 atoms, 75 k-points, bands at 4 k-points): 15 s on 4 vCPUs (Intel Xeon).", "Our DFT code, r²SCAN DFPT permittivity and Born charges with their ground state (12 atoms, 32 k-points): 17 min on 4 vCPUs (Intel Xeon).", "Our DFT code, r²SCAN DFPT Γ-point phonons with their ground state (12 atoms, 32 k-points): 15 min on 16 vCPUs (Intel Xeon).", "pydefect, finite-size charge corrections, 10 runs: 2 s each on 4 vCPUs (AMD EPYC), summing to 20 s.", "Its runs, timed or not, include those on the perfect crystal, and the semilocal search for the defect's structures."]}}